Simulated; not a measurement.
{"formula": "YCuW2O8", "space_group": "P-1", "property": "point defect", "of": {"defect": "Zr on Y's site"}, "method": {"name": "HSE06 supercell at one k-point, with the atoms held where r²SCAN left them after a search in PBEsol, and corrected for its size", "program": "VASP 6.6.1, with our DFT code for the band gap and the permittivities, and pydefect 0.10.1 for the correction"}, "notes": ["Charges from +2 to −3 were calculated, in a supercell of 72 atoms whose images lie 10.0 Å apart. There, at one mean-value k-point, away from Γ, VASP relaxed 20 defect structures with PBEsol, and then, with r²SCAN, the best at each charge that the defect held. A relaxation stops, often at its first step in the second functional, once it is predicted to gain under 4 meV more in the first or 8 meV in the second, and that gain is counted. One that runs out of steps may have up to 50 meV left. The size correction (after Kumagai and Oba) uses a static permittivity of 12 to 23 by axis.", "Each charge's spin was chosen at a k-point that splits degenerate levels, and in PBEsol unless another came close there, so a higher one may be the true one. Only the nearest neighbours are listed, so longer bonds may be left out.", "The remaining notes are on the crystal's structure and ground state.", "A real form can lie above another if it is made at high pressure or temperature. DFT can also misrank two forms, as r²SCAN puts rutile above anatase, and hcp Co above bcc.", "r²SCAN binds monovalent Cu in oxides too weakly against divalent Cu and the metal, by about 0.1 eV for each Cu atom in our test against measurement. So it makes Cu₂O unstable against CuO and Cu, though the real one is stable.", "r²SCAN puts Cu's and Ag's filled d levels too high, so such a compound's gap is typically 0.8 to 1.5 eV too narrow, and can close."], "caution": "Some of these results are doubtful; see the notes after them.", "structure": {"cell": {"a": 4.999, "b": 6.013, "c": 6.038, "alpha": 109.62, "beta": 91.91, "gamma": 113.13}, "sites": [["Y", "1a", 0, 0, 0], ["Cu", "1f", 0.5, 0, 0.5], ["W", "2i", 0.2439, 0.4799, 0.6714], ["O", "2i", 0.007, 0.255, 0.7868], ["O", "2i", 0.0323, 0.6935, 0.6685], ["O", "2i", 0.457, 0.2958, 0.5242], ["O", "2i", 0.4906, 0.2662, 0.0717]], "relaxed_in": "r²SCAN", "starting_structure": "a calculated one from the Materials Project"}, "values": {"host_band_gap_eV": 2.36, "stable_charges": [1, 0], "further_charges_may_be_stable": true, "transition_levels": [{"charges": "+1/0", "above_valence_band_eV": 1.67, "below_conduction_band_eV": 0.69}]}, "ground_state": {"method": "r²SCAN", "program": "our DFT code", "energy_above_hull_meV_per_atom": 21, "magnetic_order": "none"}, "notes_on_the_results": {"notes": ["VASP then ran HSE06 on five of the defect's structures and on the perfect cell, with the atoms held. Those are the states that were stable in r²SCAN or might become so, with any other spin that lay lowest in PBEsol but that neither of the two could hold, and the hybrid hasn't tested any other charge. The valence-band top is the perfect cell's highest level, moved by r²SCAN's step from its k-point to the true top, and the gap of 2.4 eV is HSE06's by our DFT code. These values leave out spin–orbit coupling, which narrows the ground state's gap by 0.03 eV.", "A charge of −1 isn't counted, since its last carriers are probably the band's own, which only so small a cell holds near the defect.", "As the Fermi level rises through the gap, the defect's charge seems to go from +1 to 0, then −1. (+1/0) lies 1.67 eV above the valence-band top and 0.69 eV below the conduction-band bottom. (0/−1) isn't settled, and came out 2.32 eV above the valence-band top and 0.04 eV below the conduction-band bottom.", "Counting from the valence-band top, the study from r²SCAN's energies, in the same gap, has (+1/0) at 1.68 eV. That study's energy at a charge of 0 isn't plain r²SCAN's, whose self-interaction tends to spread a carrier. The trapped electron's energy is taken from its orbital, as calculated in the same structure without that carrier.", "At a charge of +1, it has 6 O at 2.10 to 2.17 Å, where Y had 6 O at 2.27 to 2.30 Å. At a charge of 0, with one unpaired electron and 70% of the atoms' spin on one W, it has 6 O at 2.02 to 2.27 Å, where Y had 6 O at 2.27 to 2.30 Å. At a charge of −1, with two unpaired electrons and 69% of the atoms' spin on five W and one Zr, it has 6 O at 2.11 to 2.19 Å, where Y had 6 O at 2.27 to 2.30 Å.", "At a charge of 0, HSE06 leaves a force of 1.2 eV/Å, net of any in the perfect cell, on an atom, so that state might gain up to some tenths of an eV by relaxing. With self-interaction taken out, the study in r²SCAN traps an electron 0.68 eV from the conduction-band bottom, at a charge of 0. Methods can differ by half an eV or more on such a carrier, even on one structure.", "Where Zr has a partly filled d or f shell, its levels are less sure, since its structures and spins come from semilocal functionals, and a hybrid too can misplace such a shell. At a charge of −1 the extra electrons spread widely from each of the search's usual starting structures that settled in PBEsol, whose conduction band lies too low. So four distorted starting structures were relaxed again at a k-point where that band lies 0.19 eV higher. None gave a settled structure with those electrons localised in the gap. A DX centre isn't ruled out.", "No starting structure put a second electron into the first one's distortion, so a state with two may lie lower than any here, which would deepen its level or add one.", "The remaining notes are on the crystal's structure and ground state.", "Another structure of this formula, a measured one (COD 2002699) in space group P2/c, lies 6 meV per atom below the crystal."], "on_the_method": {"known_error": "Twenty donors' levels were 0.13 eV from measured ones on average, but the eight deeper than 0.1 eV were 0.3 off and the worst 1.2."}}, "run_times": {"this_property": ["Our DFT code, r²SCAN single point (12 atoms, 64 k-points): 11 s on 4 vCPUs (Intel Xeon).", "Our DFT code, HSE06 single point with band energies (12 atoms, 120 k-points, bands at 4 k-points): 2.4 min on 16 vCPUs (Intel Xeon).", "Our DFT code, r²SCAN single point with band energies (12 atoms, 150 k-points, bands at 4 k-points): 19 s on 4 vCPUs (Intel Xeon).", "Our DFT code, r²SCAN DFPT Γ-point phonons, permittivity and Born charges with their ground state (12 atoms, 120 k-points, further k-points of its own for the field's response): 53 s on 16 vCPUs (AMD EPYC).", "pydefect, finite-size charge corrections, 34 runs: 1 to 4 s each on 4 vCPUs, summing to 79 s.", "Its runs, timed or not, include those on the perfect crystal, and the semilocal search for the defect's structures."]}}